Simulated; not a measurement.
{"formula": "SnTa2O6", "space_group": "C2/c", "property": "refractive index and optical absorption", "method": {"name": "r²SCAN by independent particles, moved to HSE06's gap, without excitons, local fields, phonons or spin–orbit coupling", "program": "dft", "known_error": "In our tests on 54 crystals with direct gaps over 1.2 eV, it missed the refractive index measured below the gap by 3% on average, while Abbe numbers were about a quarter too high, and absorption near the edge was often only half the measured."}, "notes": ["The onsets share the error of HSE06's gap. In our tests on 25 oxides of early transition metals to which it gave 2 to 4 eV, HSE06 missed the measured gap, mostly an edge of absorption, by 0.4 eV on average, and was usually too wide.", "Coordinates of k are in the reciprocal axes of the conventional cell.", "The remaining notes are on the crystal's structure and ground state.", "The gap in r²SCAN is typically 20 to 30% too narrow, by our tests."], "structure": {"cell": {"a": 17.264, "b": 4.87, "c": 5.556, "beta": 91.38}, "sites": [["Sn", "4e", 0, 0.2289, 0.25], ["Ta", "8f", 0.1699, 0.2434, 0.6635], ["O", "8f", 0.073, 0.08, 0.5945], ["O", "8f", 0.1442, 0.4594, 0.9279], ["O", "8f", 0.2188, 0.062, 0.3515]], "relaxed_in": "r²SCAN", "starting_structure": "a calculated one from the Materials Project"}, "values": {"refractive_index_at_long_wavelengths": 2.3, "electronic_permittivity": 5.31, "refractive_index_at_589_nm": 2.41, "refractive_index_at_589_nm_by_polarisation": {"at 42° from a": 2.34, "along b": 2.36, "at 44° from c": 2.53}, "birefringence_at_long_wavelengths": 0.146, "birefringence_at_589_nm": 0.182, "abbe_number": 15, "onset_of_direct_absorption_at_1_per_μm_eV": 3.17, "onset_above_band_gap_eV": 0.1, "onset_of_direct_absorption_at_10_per_μm_eV": 3.49, "direct_absorption_at_589_nm_per_μm": 0, "efficiency_of_an_ideal_solar_cell_0.5_μm_thick_by_direct_absorption_percent": 3.0}, "measured": ["Measured: refractive index 2.388 (at 589 nm, least principal value).", "Measured: refractive index 2.499 (at 589 nm, greatest principal value).", "Measured: refractive index 2.418 (at 589 nm, middle principal value)."], "ground_state": {"method": "r²SCAN", "program": "dft", "energy_above_hull_meV_per_atom": 0, "magnetic_order": "none"}, "notes_on_the_results": {"notes": ["Every transition is moved up by 0.62 eV, which makes the least direct gap 3.09 eV, as in HSE06. The band gap in HSE06 is 3.06 eV, and without phonons nothing is absorbed between the two.", "The transition across r²SCAN's least direct gap, at a point near k = (1, 0.11, 0), is forbidden or nearly so: its Kane energy 2|p|²/m is under 0.01 eV. The first transition at that point whose mean Kane energy is 1 eV or more lies 0.40 eV higher.", "Some polarisation reaches 1 per μm at 3.12 eV, and at 3.40 eV all of them do, a spread of 0.28 eV.", "Up to 10 eV, the mean ε₂, smoothed, has a peak of 8.1 at 5.9 eV.", "Sunlight (AM1.5G) offers 1.5 mA/cm² above the band gap of 3.06 eV, of which a film 500 nm thick on a mirror, with no reflection at its front, absorbs 1.2. With only the radiative loss of a perfect absorber with that gap, a film's efficiency would be 3.0%.", "The remaining notes are on the crystal's structure and ground state.", "The crystal's relaxation began in space group Cc with 18 atoms in the primitive cell, and ended within 0.03 Å of the higher symmetry of space group C2/c."]}, "run_times": {"this_property": ["HSE06 single point with band energies (18 atoms, 36 k-points, bands at 3 k-points): 53 s on 16 vCPUs (AMD EPYC).", "r²SCAN single point with independent-particle optics, 2 runs (18 atoms, 72 k-points): 15 s (1 k-point for the optics, 46 empty bands) and 5.0 min (72 empty bands) on 4 vCPUs (AMD EPYC).", "Together these used 35 vCPU-minutes."]}}